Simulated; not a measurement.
{"formula": "CaZn11Ge", "space_group": "C2/m", "property": "electric field gradients and quadrupole couplings", "method": {"name": "r²SCAN", "program": "dft", "known_error": "In our tests on 74 crystals, 83 quadrupole couplings of various elements lay typically 10% from the measured ones, and within 25% four times in five, though small ones can be far off."}, "notes": ["The gradients are for atoms at rest. Vzz is the tensor's principal value of largest size. A coupling is the size of eQVzz/h, for the isotope's tabulated quadrupole moment Q (Stone, IAEA, INDC(NDS)-0833, 2021). A site's number counts its element's sites in the structure's order."], "caution": "Some of these results are doubtful; see the notes after them.", "structure": {"cell": {"a": 5.287, "b": 12.499, "c": 6.754, "beta": 113.06}, "sites": [["Ca", "2a", 0, 0, 0], ["Zn", "2d", 0, 0.5, 0.5], ["Zn", "4e", 0.25, 0.25, 0], ["Zn", "8j", 0.1003, 0.3891, 0.2165], ["Zn", "8j", 0.205, 0.1809, 0.3546], ["Ge", "2c", 0, 0, 0.5]], "relaxed_in": "r²SCAN", "starting_structure": "a calculated one from the Alexandria database"}, "values": {"sites": {"Ca": {"Vzz_1e21_V_per_m2": 1.02, "asymmetry": 0.09, "isotope": "43Ca", "quadrupole_coupling_size_MHz": 1.01, "highest_NQR_line_MHz": 0.216}, "Zn1": {"Vzz_1e21_V_per_m2": 2.07, "asymmetry": 0.7, "Vzz_axis": "towards a neighbouring Ge", "isotope": "67Zn", "quadrupole_coupling_size_MHz": 6.09, "highest_NQR_line_MHz": 1.69}, "Zn2": {"Vzz_1e21_V_per_m2": 1.25, "asymmetry": 0.42, "Vzz_axis": "at 53° to its shortest bond (to Zn)", "isotope": "67Zn", "quadrupole_coupling_size_MHz": 3.68, "highest_NQR_line_MHz": 1.07}, "Zn3": {"Vzz_1e21_V_per_m2": -1.58, "asymmetry": 0.78, "Vzz_axis": "towards a neighbouring Zn", "isotope": "67Zn", "quadrupole_coupling_size_MHz": 4.67, "highest_NQR_line_MHz": 1.28}, "Zn4": {"Vzz_1e21_V_per_m2": -4.11, "asymmetry": 0.84, "Vzz_axis": "towards a neighbouring Zn", "isotope": "67Zn", "quadrupole_coupling_size_MHz": 12.1, "highest_NQR_line_MHz": 3.29}, "Ge": {"Vzz_1e21_V_per_m2": -3.69, "asymmetry": 0.44, "isotope": "73Ge", "quadrupole_coupling_size_MHz": 17.5, "highest_NQR_line_MHz": 2.86}}}, "ground_state": {"method": "r²SCAN", "program": "dft", "energy_above_hull_meV_per_atom": 102, "magnetic_order": "none"}, "notes_on_the_results": {"notes": ["At Ca and Ge, a coarser mesh of k-points may change the gradient by up to a quarter, or by 0.04 × 10²¹ V/m² where it is small.", "Where the asymmetry is near 1, Vzz's sign and axis say little."]}, "run_times": {"this_property": ["r²SCAN single point with electric field gradients, 2 runs (13 atoms): 34 s (900 k-points) and 34 s (450 k-points) on 16 vCPUs (Intel Xeon)."]}}